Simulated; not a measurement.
{"material": "amorphous Sn₅₇Ga₂₃Ge₂₀ oxide", "family": "amorphous oxide semiconductors", "design": {"base": "Sn", "second": "Ga", "second_percent": 23, "third": "Ge", "third_percent": 20, "fourth": null, "fourth_percent": 0}, "nominal_atomic_percent": {"Ga": 7.97, "Ge": 6.93, "O": 65.34, "Sn": 19.76}, "method": "One cell of this glass, which learned potentials quenched from the melt and DFT then relaxed. One cell's values scatter about the glass's. Springs kept the hot anions from pairing. So fast a quench leaves more disorder than a real glass has, and the composition may really crystallise or unmix. VASP then calculated the cells in r²SCAN+rVV10 at one k-point, without spin. A cell counts as relaxed if no force is over 0.15 eV/Å. A learned potential proposes how the ions follow a strain or a field, and directions in which it slides are pinned. That can leave one cell's modulus a fifth too high. The moduli are Voigt's averages, an upper bound. Neighbours are counted within 1.32 times the cation's usual distance to its three nearest anions, and their means are over the cations. The mean bond length averages each kind of bond's median. The formation energy is from the elements' crystals and molecules, whose runs had their own cutoff and k-meshes, with no correction. The electrons' responses are plain r²SCAN's. ε∞ is from our DFT code, by perturbation theory on a 3×3×3 mesh, with the cells as VASP had relaxed them. The ions' part of κ is VASP's, with Born charges from a finite field at one k-point. The spectrum is VASP's, of independent electrons on a 3×3×3 mesh, with the empty bands raised by HSE06's shift. Tauc's line is fitted where α is 30,000 to 200,000 per cm, and no gap is given where it ends well below the cells' lowest transitions. The index is at 633 nm, from our DFT code's ε∞, with that spectrum's dispersion.", "check_against_measurements": {"summary": "Against measurements on dense films and bulk glasses of oxides and oxynitrides, this method's mean error, and its root-mean-square error in a change, were: density 1% low and 5% (45 cases); Young's modulus 18% low and 21% (29 cases); index 1% high and 3% (34 cases); dielectric constant κ 3% low and 37% (76 cases); Tauc gap 13% low and 23% (31 cases, and 1 with no value). Over amorphous materials of all sorts, they were 1% high and 2% for 50 bond lengths, and 1% high and 13% for 53 coordination numbers. No formation energy or thermal conductivity was compared. Those cases had ε∞ from VASP's finite field at one k-point, so the index and κ with our DFT code's ε∞ haven't been compared with measurements.", "properties": {"density": {"bar": "met", "least_change_taken_as_resolved": "12%"}, "Young's modulus": {"bar": "missed, with an error in a change of 21% (23% among films), against a bar of 11% and 64% for predicting no change", "least_change_taken_as_resolved": "26%"}, "refractive index": {"bar": "missed, with an error in a change of 4.1% among films, against a bar of 3.5% and 19% for predicting no change", "least_change_taken_as_resolved": "7%"}, "dielectric constant κ": {"bar": "missed, with an error in a change of 37% (45% among films), against a bar of 15% and 90% for predicting no change", "least_change_taken_as_resolved": "57%"}, "mean bond length": {"bar": "missed, with an error in a change of 2.7% among films, against a bar of 2% and 22% for predicting no change", "least_change_taken_as_resolved": "4%"}, "mean coordination number": {"bar": "missed, with an error in a change of 13% (15% among films), against a bar of 10% and 69% for predicting no change", "least_change_taken_as_resolved": "17%"}}}, "atoms_in_the_cell": {"Ga": 8, "Ge": 7, "O": 66, "Sn": 20}, "density_g_per_cm3": 5.806, "youngs_modulus_gpa": 117.196, "mean_coordination": 5.314, "mean_bond_length_angstrom": 1.986, "formation_energy_ev_per_atom": -1.787, "static_dielectric_constant": 12.547, "refractive_index": 2.006, "bulk_modulus_gpa": 100.409, "shear_modulus_gpa": 44.887, "electronic_dielectric_constant": 3.87, "hse06_gap_between_levels_at_gamma_ev": 2.672, "failures": [], "structure_from_the_learned_potential": {"cubic_cell_side_angstrom": 10.898, "positions_angstrom": {"Ga": [[8.658, 10.864, 9.478], [2.592, 8.643, 7.746], [2.295, 4.748, 4.327], [4.952, 5.344, 2.708], [1.336, 2.401, 9.366], [4.156, 10.55, 5.58], [7.895, 3.082, 4.08], [2.359, 7.754, 3.202]], "Ge": [[9.775, 5.648, 5.242], [7.948, 9.54, 1.34], [1.166, 10.131, 5.075], [9.815, 3.001, 6.906], [7.015, 4.97, 0.019], [0.064, 5.442, 2.4], [0.667, 10.248, 10.035]], "O": [[10.496, 1.068, 1.605], [6.956, 8.26, 2.153], [5.519, 8.913, 4.575], [7.656, 0.484, 7.968], [1.881, 0.715, 10.184], [6.724, 5.334, 1.757], [6.998, 5.812, 9.397], [7.714, 9.683, 10.55], [2.454, 4.336, 6.185], [4.066, 4.097, 3.792], [2.494, 1.47, 2.437], [4.296, 10.189, 0.967], [10.317, 9.134, 10.704], [4.436, 0.115, 3.795], [2.363, 6.792, 10.554], [9.422, 6.282, 1.986], [1.005, 9.357, 8.414], [7.996, 10.256, 5.228], [8.708, 4.406, 0.072], [1.851, 9.214, 0.175], [1.816, 4.783, 2.464], [8.343, 4.895, 4.318], [10.379, 0.494, 9.418], [6.262, 7.905, 7.12], [5.474, 7.545, 10.688], [0.404, 5.382, 0.498], [4.253, 5.355, 1.096], [4.012, 1.763, 5.711], [6.785, 10.796, 1.982], [8.833, 7.402, 4.525], [2.08, 9.437, 3.804], [3.089, 6.559, 4.43], [9.691, 6.36, 6.819], [9.39, 9.475, 2.325], [6.282, 2.389, 4.655], [4.943, 1.287, 10.251], [6.092, 3.49, 10.715], [8.936, 9.113, 8.011], [8.161, 1.47, 10.706], [9.089, 3.788, 8.253], [10.441, 4.042, 5.697], [2.172, 0.154, 6.151], [10.834, 0.266, 4.31], [4.863, 2.089, 1.839], [3.924, 8.505, 8.943], [4.362, 6.271, 7.128], [7.843, 2.574, 2.272], [1.625, 2.773, 4.487], [5.649, 10.837, 6.632], [3.971, 5.013, 9.263], [10.815, 3.0, 10.391], [3.506, 8.878, 6.179], [2.835, 3.024, 10.759], [5.828, 3.123, 7.751], [0.318, 5.819, 4.201], [1.577, 7.095, 7.405], [1.231, 4.472, 8.905], [0.919, 7.263, 2.184], [0.401, 2.127, 7.411], [10.376, 6.799, 9.439], [3.917, 7.98, 2.187], [8.471, 2.313, 5.882], [10.399, 3.601, 2.531], [5.891, 6.263, 4.027], [10.877, 8.948, 5.699], [2.906, 2.394, 8.258]], "Sn": [[9.398, 9.347, 4.28], [2.489, 4.92, 0.465], [4.775, 7.326, 5.466], [6.484, 1.643, 0.825], [9.452, 2.609, 0.922], [3.349, 1.082, 0.676], [10.202, 4.791, 9.579], [4.359, 2.131, 3.763], [2.182, 2.28, 6.38], [3.707, 8.363, 0.113], [4.607, 3.061, 9.29], [7.301, 9.606, 6.957], [5.456, 6.964, 8.798], [10.498, 7.925, 7.709], [7.749, 6.533, 3.054], [0.634, 1.843, 3.049], [6.576, 1.744, 6.635], [5.244, 9.511, 2.691], [2.596, 5.427, 7.813], [0.503, 7.545, 0.237]]}}, "structure_relaxed_by_dft": {"cubic_cell_side_angstrom": 10.875, "positions_angstrom": {"Ga": [[8.643, 10.833, 9.437], [2.589, 8.642, 7.732], [2.27, 4.738, 4.32], [4.934, 5.337, 2.708], [1.309, 2.369, 9.329], [4.128, 10.547, 5.581], [7.894, 3.069, 4.057], [2.354, 7.741, 3.203]], "Ge": [[9.76, 5.638, 5.242], [7.943, 9.508, 1.317], [1.162, 10.11, 5.076], [9.788, 2.983, 6.9], [6.993, 4.963, 0.022], [0.062, 5.421, 2.392], [0.664, 10.233, 10.035]], "O": [[10.498, 1.051, 1.574], [6.951, 8.233, 2.142], [5.548, 8.879, 4.564], [7.644, 0.511, 7.936], [1.888, 0.708, 10.165], [6.708, 5.316, 1.762], [6.99, 5.797, 9.366], [7.676, 9.646, 10.5], [2.451, 4.33, 6.181], [4.049, 4.086, 3.786], [2.489, 1.473, 2.434], [4.289, 10.165, 0.963], [10.275, 9.123, 10.701], [4.422, 0.106, 3.789], [2.348, 6.78, 10.511], [9.399, 6.28, 1.981], [1.0, 9.344, 8.411], [7.976, 10.247, 5.209], [8.687, 4.399, 0.073], [1.841, 9.193, 0.202], [1.806, 4.735, 2.445], [8.332, 4.886, 4.312], [10.366, 0.507, 9.393], [6.259, 7.896, 7.112], [5.476, 7.526, 10.672], [0.393, 5.369, 0.492], [4.236, 5.369, 1.091], [4.0, 1.768, 5.698], [6.782, 10.768, 1.97], [8.833, 7.389, 4.518], [2.051, 9.436, 3.774], [3.089, 6.543, 4.425], [9.658, 6.345, 6.827], [9.383, 9.453, 2.317], [6.269, 2.376, 4.625], [4.938, 1.266, 10.214], [6.076, 3.479, 10.687], [8.913, 9.11, 7.991], [8.149, 1.454, 10.669], [9.056, 3.765, 8.249], [10.435, 4.038, 5.71], [2.162, 0.154, 6.162], [10.796, 0.275, 4.315], [4.859, 2.078, 1.833], [3.926, 8.505, 8.928], [4.361, 6.261, 7.12], [7.821, 2.557, 2.249], [1.609, 2.761, 4.485], [5.628, 10.821, 6.624], [3.959, 5.004, 9.254], [10.796, 3.002, 10.378], [3.49, 8.856, 6.145], [2.84, 3.012, 10.738], [5.809, 3.126, 7.722], [0.337, 5.796, 4.198], [1.573, 7.09, 7.378], [1.216, 4.464, 8.875], [0.923, 7.231, 2.181], [0.404, 2.11, 7.405], [10.345, 6.798, 9.419], [3.921, 7.961, 2.192], [8.459, 2.304, 5.856], [10.355, 3.579, 2.539], [5.888, 6.237, 4.04], [10.853, 8.921, 5.699], [2.906, 2.378, 8.239]], "Sn": [[9.383, 9.336, 4.27], [2.482, 4.906, 0.452], [4.776, 7.307, 5.453], [6.47, 1.63, 0.806], [9.43, 2.591, 0.91], [3.347, 1.08, 0.674], [10.171, 4.789, 9.558], [4.346, 2.126, 3.75], [2.175, 2.283, 6.37], [3.701, 8.338, 0.119], [4.594, 3.05, 9.266], [7.278, 9.603, 6.937], [5.457, 6.96, 8.779], [10.476, 7.918, 7.691], [7.731, 6.519, 3.055], [0.626, 1.834, 3.04], [6.561, 1.752, 6.603], [5.248, 9.491, 2.688], [2.588, 5.427, 7.803], [0.489, 7.529, 0.244]]}}, "run_times": ["r²SCAN response to a field in our DFT code, 4 runs (101 atoms): 28 to 34 s each on one H100."]}